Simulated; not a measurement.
{"conductor": "Ag (fcc)", "grain_boundary": "asymmetric 52.2° boundary (3 -4 0)/(2 -11 10) (Σ75)", "series": ["Asymmetric high-angle grain boundaries in Ag (fcc)", "The asymmetric 52.2° boundary (3 -4 0)/(2 -11 10) (Σ75) in cubic conductors"], "method_of_the_energies": "Plane-wave PAW DFT in our DFT code, at 0 K, without vibrations or spin–orbit coupling. The periodic cell has 229 atoms, and two boundaries about 16 Å apart, which an inversion makes alike. r²SCAN relaxed its atoms (to 0.015 eV/Å, on a coarser mesh, and without the program's test for saddles) and its third vector. The energies are single points on a mesh of 76 k-points in the whole zone, in 2 layers along the normal, with a Gaussian smearing of 0.15 eV extrapolated to none, and with the search for lower electronic states on. Those in PBEsol and RPBE are on r²SCAN's structures, scaled evenly to each method's own bulk volume. The plane waves fade out smoothly around 450 eV in r²SCAN, 450 eV in PBEsol and 450 eV in RPBE. The boundary's energy is the excess over the perfect crystal, on the same k-points in the plane, so that much of their error cancels.", "method_of_the_resistance": "Landauer transmission at zero bias between two semi-infinite perfect crystals, from plane-wave PAW DFT in our DFT code, in r²SCAN, PBEsol and LAK (the meta-GGA of Lebeda, Aschebrock and Kümmel), all on one structure. The junction's potential comes from a slab of 336 atoms, with about 15 Å or more of each crystal, k-points that span 38 Å or more, a Gaussian smearing of 0.1 eV and no search for lower electronic states. Each crystal's potential comes from a bulk run of its own. The plane waves fade out smoothly around 420 eV in r²SCAN, 330 eV in PBEsol and 570 eV in LAK. The conductance per area, G, is averaged over the electrons' energies at 300 K, with the atoms at rest, and is summed over 42 inequivalent k-points in r²SCAN, on a fixed mesh of 10×8. With G₁ and G₂ the perfect crystals' ballistic conductances, the specific resistance is 1/G − (1/G₁ + 1/G₂)/2, a formula that takes the arriving electrons' directions to be randomised. 1 fΩ m² is 10⁻¹⁵ Ω m². The junction is one boundary of the periodic cell, cut midway to the next on each side, and not relaxed again. The program's second, refined self-consistent run was left out.", "structure_found_by": "Learned potentials only proposed the structures. 2 independent searches, and one more from their best, made 2,365 trials on the learned NEP89 and PET-MAD-XS, many with annealing, that varied the grains' slide and the boundary's number of atoms. The learned PET-MAD ranked the best. r²SCAN relaxed 5 candidates, and this is the lowest that ended soundly, as the relaxation's mesh ranked them. No larger repeat was tried, and the search kept the boundary to a layer about 10 Å thick.", "tests": "These tests began from our usual meshes, which have a single layer of k-points along the normal. We tested one randomly drawn high-angle boundary in each of nine conductors, in r²SCAN. Grains about 1.7 times as thick changed the energy by at most 3%. Outside MoSi2, they changed the resistance by 4% in Cu and by under 2% in the rest. In six, 18 Å of each crystal in place of 11, and a finer sum over k-points, each changed the resistance by under 1%. MoSi2's changed by 7% with a longer slab and by 2% with a finer sum. Searches twice as long, from other seeds, changed the energy by at most 1.9% for eight boundaries in elemental metals and eight in compounds, but two of their resistances by 5 and 9%. For one boundary each in CoAl, RhAl, IrAl, NiSi and NiSi2, 22 Å of each crystal in place of 15 changed the resistance by at most 0.4%, though a crystal's potential had strayed by up to 0.5 eV. On 15 ordered grain boundaries in 11 conductors, 25 Å of each crystal in the slab changed the resistance by at most 0.5%. As a second code, SIESTA with TBtrans repeated 21 of our smaller general boundaries and faults in PBEsol, on the same structures and by the same formula. Of those, 9 had guests, and all were drawn at random. Our DFT code's whole resistance differed from SIESTA's by a median 0.9%, and by at most 19%.", "lab_check": "This method missed its lab check. As a share of what measured polycrystals show for each boundary crossed, which is itself uncertain by up to twofold, the median resistance of three to five clean general boundaries was about 110% in Al, 30% in Cu and 30% in Ni. Against less certain measurements it was about 110% in Ag, 50% in Au and 90% in Mo. In Zn the search gave too few boundaries to compare. Earlier studies by this method missed too, as real boundaries in bulk metals resisted more than the calculated ones. These energies haven't been compared with measurements.", "geometry": {"chosen": "At random, from the boundaries with unlike planes on the two sides that fit a small periodic cell, are turned by over 15° and lie over 10° from a symmetric one, leaving out those near Σ3 to Σ11. It stands for a general boundary, but isn't a draw from a real film's.", "lower grain": {"plane": "(3 -4 0)", "along_x": "[4 3 1]"}, "upper grain": {"plane": "(2 -11 10)", "along_x": "[5 0 -1]"}, "disorientation_deg": 52.2, "that_smallest_equivalent_rotation's_axis_from_the_boundary's_normal_deg": 90, "sigma": 75, "largest_strain_of_either_grain_in_the_plane_percent": 0.0, "r²SCAN_lattice_constants_A": [4.105, 4.105, 4.105]}, "doubts": ["Some of these results are doubtful; see the notes after them."], "energy_J_m2": {"r²SCAN": 0.52, "PBEsol": 0.63, "RPBE": 0.42}, "resistance": {"r²SCAN": {"specific_resistance_fOhm_m2": 0.188, "conductance_per_fOhm_m2": 0.7716, "perfect_crystal's_ballistic_conductance_per_fOhm_m2": {"lower grain": 0.904, "upper grain": 0.901}, "percent_of_channels_reflected": {"lower grain": 14.6, "upper grain": 14.4}, "percent_that_must_reflect_for_want_of_a_channel_at_the_same_wavevector_of_this_cell": {"lower grain": 2.0, "upper grain": 2.0}, "change_in_the_resistance_on_every_other_k_point_percent": 2.3}, "PBEsol": {"specific_resistance_fOhm_m2": 0.206, "conductance_per_fOhm_m2": 0.759, "perfect_crystal's_ballistic_conductance_per_fOhm_m2": 0.9, "percent_of_channels_reflected": 15.6, "percent_that_must_reflect_for_want_of_a_channel_at_the_same_wavevector_of_this_cell": 2.0, "change_in_the_resistance_on_every_other_k_point_percent": 5.3}, "LAK": {"specific_resistance_fOhm_m2": 0.181, "conductance_per_fOhm_m2": 0.7762, "perfect_crystal's_ballistic_conductance_per_fOhm_m2": 0.903, "percent_of_channels_reflected": 14.1, "percent_that_must_reflect_for_want_of_a_channel_at_the_same_wavevector_of_this_cell": 2.0, "change_in_the_resistance_on_every_other_k_point_percent": 1.9}}, "its_range_across_methods_as_percent_of_their_mean": 13.0, "resistivity_that_one_such_boundary_across_a_line_every_10_nm_would_add_uOhm_cm": {"r²SCAN": 1.88, "PBEsol": 2.06, "LAK": 1.81}, "resistance_over_that_of_a_wall_that_scatters_every_electron_at_random": {"r²SCAN": 0.17, "PBEsol": 0.19, "LAK": 0.16}, "copper_by_the_same_methods": {"of": "the same boundary", "specific_resistance_fOhm_m2": {"r²SCAN": 0.196, "PBEsol": 0.195, "LAK": 0.202}, "this_one's_over_that": {"r²SCAN": 0.96, "PBEsol": 1.1, "LAK": 0.9}}, "the_boundary": {"about": "In r²SCAN, against the perfect crystal with as many atoms. An atom is disturbed if its dozen or so nearest neighbours lie, as a root mean square, over 0.29 Å from their places on either side.", "repeat's_area_A2": 126.4, "excess_volume_A3_per_A2": 0.3, "disturbed_atoms_per_nm2": 30.9, "thickness_of_their_layer_A": 8.0, "change_in_pairs_within_3.5_A_per_nm2": {"Ag–Ag": -12.7}, "shortest_distances_A": {"Ag–Ag": {"here": 2.67, "in_the_bulk": 2.9}}, "roomiest_hole's_distance_to_its_atoms_A": {"here": 2.31, "in_the_bulk": 2.05}}, "structure": {"repeat_in_the_plane_A": [[10.4659, 0.0, 0.0], [2.4152, 12.076, 0.0]], "lower_crystal": {"fills_the_heights_below_A": 0.0, "vectors_A": [[0.8051, 4.0253, 0.0], [-9.6608, 4.0253, 0.0], [-2.8177, 0.5635, 0.4105]], "atoms_A": [["Ag", 7.044, 1.731, -0.205]]}, "atoms_between_A": [["Ag", 5.839, 10.343, 0.218], ["Ag", 4.231, 2.299, 0.222], ["Ag", 5.03, 6.316, 0.232], ["Ag", 1.41, 2.858, 0.612], ["Ag", 2.21, 6.882, 0.628], ["Ag", 3.021, 10.908, 0.641], ["Ag", 10.667, 11.481, 0.997], ["Ag", 9.86, 7.438, 1.005], ["Ag", 9.055, 3.423, 1.008], ["Ag", 6.234, 3.988, 1.433], ["Ag", 7.858, 12.047, 1.437], ["Ag", 7.029, 8.003, 1.441], ["Ag", 4.226, 8.578, 1.861], ["Ag", 2.623, 0.53, 1.865], ["Ag", 3.414, 4.539, 1.876], ["Ag", 10.268, 1.099, 2.234], ["Ag", 11.061, 5.091, 2.259], ["Ag", 11.88, 9.139, 2.269], ["Ag", 9.046, 9.699, 2.613], ["Ag", 8.231, 5.666, 2.64], ["Ag", 7.45, 1.67, 2.67], ["Ag", 4.634, 2.22, 3.085], ["Ag", 6.258, 10.294, 3.091], ["Ag", 5.407, 6.215, 3.125], ["Ag", 2.602, 6.781, 3.489], ["Ag", 1.807, 2.765, 3.514], ["Ag", 3.44, 10.857, 3.53], ["Ag", 11.069, 11.415, 3.832], ["Ag", 10.26, 7.337, 3.858], ["Ag", 9.44, 3.334, 3.899], ["Ag", 7.408, 7.909, 4.298], ["Ag", 6.618, 3.9, 4.326], ["Ag", 8.294, 11.998, 4.331], ["Ag", 4.629, 8.528, 4.687], ["Ag", 3.057, 0.487, 4.761], ["Ag", 3.783, 4.405, 4.798], ["Ag", 10.649, 1.025, 5.111], ["Ag", 1.848, 9.061, 5.15], ["Ag", 0.983, 4.964, 5.158], ["Ag", 9.434, 9.597, 5.392], ["Ag", 8.596, 5.579, 5.484], ["Ag", 7.86, 1.622, 5.637], ["Ag", 6.697, 10.265, 5.935], ["Ag", 5.051, 2.131, 5.97], ["Ag", 5.739, 6.102, 6.039], ["Ag", 2.967, 6.716, 6.285], ["Ag", 3.948, 10.917, 6.458], ["Ag", 2.142, 2.577, 6.497], ["Ag", 11.425, 11.257, 6.612], ["Ag", 10.674, 7.237, 6.68], ["Ag", 9.816, 3.284, 6.845], ["Ag", 7.734, 7.806, 7.161], ["Ag", 6.911, 3.897, 7.265], ["Ag", 8.735, 11.955, 7.277], ["Ag", 5.041, 8.469, 7.419], ["Ag", 4.094, 4.149, 7.773], ["Ag", 0.231, 0.875, 7.968], ["Ag", 9.745, 9.384, 8.097], ["Ag", 1.325, 4.992, 8.107], ["Ag", 2.43, 9.324, 8.181], ["Ag", 8.988, 5.536, 8.257], ["Ag", 3.954, 1.119, 8.308], ["Ag", 6.91, 10.27, 8.726], ["Ag", 8.11, 1.913, 8.759], ["Ag", 3.555, 6.583, 8.929], ["Ag", 6.32, 6.162, 9.138], ["Ag", 11.056, 11.327, 9.376], ["Ag", 1.813, 2.614, 9.421], ["Ag", 11.333, 7.473, 9.485], ["Ag", 4.438, 11.585, 9.596], ["Ag", 5.711, 3.135, 9.83], ["Ag", 4.823, 8.823, 10.088], ["Ag", 6.06, 0.253, 10.135], ["Ag", 9.762, 3.8, 10.323], ["Ag", 8.894, 9.515, 10.642], ["Ag", 9.067, 6.681, 10.672], ["Ag", 10.225, 0.996, 10.776], ["Ag", 3.369, 4.479, 10.888], ["Ag", 2.436, 10.076, 11.027], ["Ag", 3.676, 1.469, 11.193], ["Ag", 2.865, 7.29, 11.413], ["Ag", 6.453, 10.705, 11.532], ["Ag", 7.204, 4.884, 11.549], ["Ag", 7.706, 2.068, 11.669], ["Ag", 6.814, 7.827, 11.701], ["Ag", 11.288, 5.546, 12.075], ["Ag", 10.521, 11.326, 12.121], ["Ag", 1.328, 2.757, 12.275], ["Ag", 10.885, 8.42, 12.282], ["Ag", 4.074, 11.907, 12.56], ["Ag", 5.259, 3.244, 12.775], ["Ag", 4.922, 6.116, 12.807], ["Ag", 4.476, 9.063, 12.9], ["Ag", 5.67, 0.403, 13.062], ["Ag", 9.308, 3.862, 13.286], ["Ag", 8.466, 9.62, 13.403], ["Ag", 8.865, 6.741, 13.431], ["Ag", 9.728, 1.03, 13.612], ["Ag", 2.879, 4.503, 13.881], ["Ag", 2.042, 10.224, 13.9], ["Ag", 2.444, 7.365, 14.106], ["Ag", 3.271, 1.602, 14.107], ["Ag", 6.075, 10.828, 14.44], ["Ag", 6.897, 5.021, 14.486], ["Ag", 6.471, 7.936, 14.581], ["Ag", 7.297, 2.171, 14.6], ["Ag", 10.094, 11.401, 14.952], ["Ag", 10.911, 5.629, 15.02], ["Ag", 10.491, 8.525, 15.158], ["Ag", 0.874, 2.789, 15.161], ["Ag", 3.663, 11.996, 15.454], ["Ag", 4.886, 3.367, 15.68], ["Ag", 4.49, 6.247, 15.682], ["Ag", 4.06, 9.145, 15.74], ["Ag", 5.278, 0.504, 15.97]], "upper_crystal": {"fills_the_heights_above_A": 16.039, "vectors_A": [[10.4659, 0.0, 0.0], [2.4152, 12.076, 0.0], [0.4025, -2.8714, 0.1368]], "atoms_A": [["Ag", 5.278, 0.504, 15.97]]}}, "notes_on_the_results": {"doubts": ["Atoms in the middle between the two boundaries lie up to 0.2 Å from the crystal's sites, so the junction is strained where it meets the perfect crystals, and a longer cell may give other values.", "In r²SCAN, PBEsol and LAK: a crystal's potential in the slab strays from its bulk's by over 0.15 eV somewhere, so the slab may be too short."]}, "run_times": ["r²SCAN relaxation of the bulk, in our DFT code (1 atoms): 7 s on 16 vCPUs (AMD EPYC).", "search for the boundary's low forms, on the learned potentials NEP89, PET-MAD-XS and PET-MAD, 3 runs: 1,942 to 2,015 s each on 32 vCPUs (AMD EPYC, Intel Xeon).", "r²SCAN relaxation of a form of the boundary, in our DFT code, 5 runs (220 to 229 atoms): 35 to 64 s each on one H100.", "r²SCAN single points of the grains' perfect crystals, in our DFT code, 2 runs (1 atoms): 7 to 13 s each on one H100.", "r²SCAN single point of the bicrystal, in our DFT code (229 atoms): 124 s on one H100.", "PBEsol relaxation of the bulk, in our DFT code (1 atoms): 7 s on one H200.", "PBEsol single point of the bicrystal, in our DFT code (229 atoms): 90 s on one H100.", "PBEsol single points of the grains' perfect crystals, in our DFT code (1 atoms): 12 s on one H100.", "RPBE relaxation of the bulk, in our DFT code (1 atoms): 9 s on one H200.", "RPBE single point of the bicrystal, in our DFT code (229 atoms): 94 s on one H100.", "RPBE single points of the grains' perfect crystals, in our DFT code (1 atoms): 14 s on one H100.", "r²SCAN transmission in our DFT code (336 atoms): 176 s on one H100.", "PBEsol transmission in our DFT code (336 atoms): 162 s on one H100.", "LAK transmission in our DFT code (336 atoms): 529 s on one H100."]}